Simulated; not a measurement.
{"formula": "Mg6SnO8", "space_group": "Fm-3m", "property": "point defect", "of": {"defect": "Mg on Sn's site"}, "method": {"name": "r²SCAN supercell at one k-point, searched from several starting structures in PBEsol, relaxed in VASP, given its energies by single points in our DFT code, corrected for its size, and set against HSE06's band edges", "program": "VASP 6.6.1 for the supercells' structures, with our DFT code for their energies, our DFT code for the band edges and the permittivity, and pydefect 0.10.1 for the correction", "known_error": "This sort of defect wasn't checked systematically, but donors' levels deeper than 0.1 eV were 0.4 eV from measured ones on average, and anion vacancies' 0.6 eV, and localised holes were up to 0.8 eV too deep; formation energies were 0.5 eV off for Schottky and Frenkel pairs, nearly all in halides, and a like calculation of neutral oxygen vacancies was 0.8 eV off. All those tests but the oxygen vacancies' had VASP's energies for the supercells, and not our DFT code's. The cells weren't relaxed again in our DFT code, which would usually change the energies only slightly. A capture's relaxation and emission peak are more sensitive to that."}, "notes": ["The remaining notes are on the crystal's structure and ground state.", "The gap in r²SCAN is typically 20 to 30% too narrow, by our tests."], "caution": "Some of these results are doubtful; see the notes after them.", "structure": {"cell": {"a": 8.537}, "sites": [["Mg", "24d", 0, 0.25, 0.25], ["Sn", "4a", 0, 0, 0], ["O", "8c", 0.25, 0.25, 0.25], ["O", "24e", 0.2391, 0, 0]], "relaxed_in": "r²SCAN", "starting_structure": "a guess, made by putting other elements into a known structure and scaling its cell"}, "values": {"host_band_gap_eV": 5.57, "stable_charges": [0, -1, -2], "further_charges_may_be_stable": true, "transition_levels": [{"charges": "0/-1", "above_valence_band_eV": null, "below_conduction_band_eV": null}, {"charges": "-1/-2", "above_valence_band_eV": 2.56, "below_conduction_band_eV": 3.01, "kind": "hole localised at the defect"}], "formation_energy_with_fermi_level_at_valence_band_top_eV": {"0": null, "-1": 4.22, "-2": 6.78}, "formation_energy_with_fermi_level_in_mid_gap_eV": 1.21, "growth_for_these_energies": {"favours_the_defect": "most", "chemical_potentials_from_elements_at_0_K_eV": {"Mg": -4.85, "Sn": -3.48}, "in_equilibrium_with": ["the phases into which the crystal would decompose, in its place", "O₂ gas at 1000 K and 1 bar", "solid MgO from the Materials Project", "solid Mg₂SnO₄ from Alexandria"]}, "opposite_growth": {"chemical_potentials_from_elements_at_0_K_eV": {"Mg": -3.1, "Sn": 0.0}, "in_equilibrium_with": ["the phases into which the crystal would decompose, in its place", "elemental Sn", "solid MgO from the Materials Project", "solid Mg₂SnO₄ from Alexandria"], "adds_to_formation_energy_eV": 1.74}, "unpaired_electrons": {"-1": 1, "-2": 0}, "capture_of_a_carrier": {"charge_before": -1, "captures": "electron", "zero_phonon_line_eV": 3.01, "relaxation_energy_eV": 1.22, "mean_phonon_energy_meV": 65, "huang_rhys_factor": 18.8, "classical_barrier_to_nonradiative_capture_eV": 0.66, "emission_peak_if_radiative_eV": 1.79, "emission_width_at_300_K_eV": 0.72}}, "ground_state": {"method": "r²SCAN", "program": "our DFT code", "energy_above_hull_meV_per_atom": 64, "magnetic_order": "none"}, "notes_on_the_results": {"notes": ["The perfect crystal gains by a distortion that a defect or a carrier set off in another calculation, so it is probably unstable at 0 K, and these numbers are for the undistorted form.", "Charges from +2 to −2 were calculated, in a supercell of 90 atoms whose images lie 10.5 Å apart. There, at one mean-value k-point, away from Γ, VASP relaxed 16 defect structures with PBEsol, and then, with r²SCAN, the best at each charge that the defect held. A relaxation stops, often at its first step in the second functional, once it is predicted to gain under 4 meV more in the first or 8 meV in the second, and that gain is counted. One that runs out of steps may have up to 50 meV left. The size correction (after Kumagai and Oba) uses a static permittivity of 9.7.", "Aligned by the mean electrostatic potential, HSE06's valence-band top lies 0.78 eV below r²SCAN's, and its conduction-band bottom 0.13 eV above r²SCAN's, whose gap is 4.66 eV with the supercell's settings. These values leave out spin–orbit coupling, which hardly changes the ground state's gap. Unless it is said below, a deep level stays put while those edges move, so its depth changes by that edge's shift.", "The formation energies and levels are from single points in our DFT code with r²SCAN, at the same k-point, on the structures that VASP relaxed: the perfect cell's and the defect's at charges of +2, 0, −1 and −2, and also as the trapped hole distorts it. The elements' energies are our DFT code's too, as the chemical potentials are. The structures, the spins, the orbitals that decide which states count, the band masses and the relaxation that follows a capture are VASP's. So are r²SCAN's own gap and band edges above, and the energy by which the perfect crystal traps a carrier, which therefore compares only roughly with the energies here. Any other structure's energy is VASP's, plus the two codes' difference at the nearest of those charges.", "The level (0/−1) isn't given: a further hole may well be held like the one before it, but this method can't show how deeply. At the level (−1/−2) the hole is localised on a single O (one with 5 Mg neighbours). Its energy is taken from the orbital that it empties, in the distorted cell with that orbital filled, since r²SCAN would spread it out, and moves with the valence-band top from r²SCAN to HSE06. It isn't known whether the defect can turn positive.", "At a charge of −2, it has 6 O at 2.04 Å, where Sn had 6 O at 2.04 Å. At a charge of −1 the defect has the localised hole. 79% of its orbital is on one O. The O's 5 bonds to Mg, of 2.04 to 2.07 Å, lengthen by between 0.11 and 0.17 Å.", "These energies put the crystal 64 meV per atom above its competing phases of other formulas, so it is taken as level with them, which narrows the chemical potentials' range or fixes them.", "At a charge of −1 the defect can capture an electron from the conduction-band bottom, which frees 3.01 eV. The atoms then move, by 1.4 amu^½ Å in mass-weighted distance, and give 1.22 eV to phonons, so the emission peaks at 1.79 eV. Of that relaxation, 0.42 eV is the correction for the cell's size, mostly for the ions' polarisation beyond it. The motion and its forces are only those within the cell. By the forces that set off that motion, the phonons' mean energy is 65 meV, and so the Huang–Rhys factor is 19. That makes the band 0.66 eV wide at half its height in the cold, and 0.72 eV at 300 K. The two states' parabolas cross 0.66 eV up, which is the classical barrier to capture without light. Any error in HSE06's gap passes into these energies. Stiff modes rule the phonons' mean energy, so the Huang–Rhys factor is a lower bound. In our tests in GaN, this method's emission peaks were 0.15 to 0.9 eV too low.", "These further numbers aren't settled. A state at a charge of 0 isn't counted, since this method can't put a further, loosely held hole on the same footing as the trapped first one. If it is counted, then by r²SCAN's own states, at +2, +1, 0, −1 and −2, without the trapped one, (0/−1) lies 1.22 eV above the valence-band top.", "By this method a hole also traps itself in the perfect crystal, by 0.51 eV, so no more than the rest of its depth binds it to the defect.", "These numbers aren't settled, and are only for information. With the Fermi level at the valence-band top, the formation energy came out at 3.97 eV or less at a charge of 0. A bound isn't a run's energy, but that of the next charge with a weakly bound carrier added.", "O₂ is taken as no richer than at 1000 K and 1 bar, and all else is at 0 K. With the Fermi level less than 2.18 eV below the conduction-band bottom its energy is below zero, so it would form until it had pushed the Fermi level back. No growth is in equilibrium with so unstable a crystal. Its own atoms' chemical potentials are on average 0.06 eV higher than those that are used, and one element's may be many times that, which would shift the formation energies, but not the levels.", "Only the nearest neighbours are listed, so longer bonds may be left out. HSE06 often makes so wide a gap too narrow, by a few tenths of an eV or, in the widest, by over 2 eV, so levels may lie further from one edge or both than is given, and one just inside the true gap may be missed. The edges' error also passes into the formation energies of charged states, and of those with a shallow or localised carrier."]}, "run_times": {"this_property": ["Our DFT code, HSE06 single point with band energies (15 atoms, 3×3×3 k-mesh, bands at 1 k-point): 12 s on 16 vCPUs (AMD EPYC).", "Our DFT code, r²SCAN single point with band energies (15 atoms, 5×5×5 k-mesh, bands at 4 k-points): 4 s on 4 vCPUs (AMD EPYC).", "Our DFT code, r²SCAN DFPT Γ-point phonons, permittivity and Born charges with their ground state (15 atoms, 4×4×4 k-mesh, further k-points of its own for the field's response): 16 s on 16 vCPUs (AMD EPYC).", "pydefect, finite-size charge corrections, 24 runs: 2 to 3 s each on 4 vCPUs (AMD EPYC), summing to 58 s.", "Our DFT code, r²SCAN single point, 7 runs (90 atoms, 1 k-point): from 15 s to 3.0 min (spin-polarised, charged cell) on 4 vCPUs (Intel Xeon), summing to 11 min.", "Our DFT code, r²SCAN single point with band energies (15 atoms, 5×5×5 k-mesh, bands at 16 k-points): 12 s on 4 vCPUs (Intel Xeon).", "Its runs, timed or not, include those on the perfect crystal, and any on an element, but not those behind its hull of competing phases."]}}